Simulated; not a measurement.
{"formula": "Rh2Sn", "space_group": "Pnma", "property": "optical response and colour of a metal", "method": {"name": "r²SCAN", "program": "dft", "known_error": "In our tests on 21 metals, its reflectance near 633 nm missed the measured one by 4 percentage points in the median, but by 19 to 28 in copper, TiN and AuAl₂, and in an earlier test by 38 in VN."}, "notes": ["The spectrum is that of independent particles, without local fields or spin–orbit coupling. The free electrons' damping isn't calculated, but taken as 0.1 eV. The transitions between bands are smeared by 0.1 eV, and their lifetimes, which would smooth peaks and dips, are left out.", "A reflectance is a flat surface's at normal incidence, and the colour is that of its mirror reflection in daylight. They and ε are means over polarisations. The film is free-standing and has that mean ε, and the sunlight is AM1.5G. The sphere is far smaller than the wavelength, and a value for a range is a mean over photon energy.", "These are the figures of the magnetic order that is given, and can change much with that order. The plasma energy and colour can be far off if the moments are false.", "The lowest plasmon is taken as the first energy at which ε₁ rises through zero with an ε₂ under 2, or under 5 if that zero is sharp. The strongest peak of energy loss can lie far higher. Over 8 eV ε₁ often grazes zero, so the plasmon can be many eV wide, and another zero could have counted. Its energy hasn't been tested against measurement."], "caution": "The crystal's structure or ground state is in some doubt; see the notes after the results.", "structure": {"cell": {"a": 5.544, "b": 4.235, "c": 8.039}, "sites": [["Rh", "4c", 0.0463, 0.25, 0.2245], ["Rh", "4c", 0.1688, 0.25, 0.5694], ["Sn", "4c", 0.1907, 0.25, 0.8988]], "relaxed_in": "r²SCAN", "starting_structure": "a measured one from the Crystallography Open Database"}, "values": {"unscreened_plasma_energy_of_free_electrons_eV": 2.91, "least_unscreened_plasma_energy_over_polarisations_eV": 2.56, "polarisation_of_plasmon_and_onset": "along c", "lowest_plasmon_eV": 20.41, "interband_onset_eV": null, "reflectance_percent": {"450 nm": 51, "550 nm": 56, "633 nm": 62, "650 nm": 63}, "permittivity_at_633_nm": {"ε1": -7.0, "ε2": 21}, "interband_ε2": {"0.5 eV": 76, "0.75 eV": 47, "1 eV": 41, "1.25 eV": 45, "1.5 eV": 37, "2 eV": 20, "3 eV": 12, "5 eV": 7.8}, "plasmonic_quality_−ε1/ε2_at_633_nm": 0.33, "colour_CIELAB": {"L*": 80, "a*": 2, "b*": 6, "C*": 6}, "sunlight_absorbed_by_an_opaque_piece_percent": 39, "daylight_through_a_10_nm_film_percent": 24, "width_of_hyperbolic_range_eV": 0.0, "absorption_of_a_small_sphere_in_water_um2_per_um3": {"400 to 700 nm": 17, "700 to 1350 nm": 3.6}, "mean_interband_ε2_from_800_to_2500_nm": 46}, "ground_state": {"method": "r²SCAN", "program": "dft", "energy_above_hull_meV_per_atom": 0, "magnetic_order": "ferromagnetic", "kind_of_order_is_decided_in_this_method": false}, "notes_on_the_results": {"notes": ["The free electrons' plasma energy is 2.91 eV (2.6 along a, 2.6 along b and 3.5 along c). The plasmon is given for light polarised along c, where the crystal conducts best. That polarisation's ε₁ first rises through zero at 3.73 eV, but with an ε₂ of 7.7 that is too damped to count as a plasmon. The lowest zero that is sharp, or has little loss, is the plasmon at 20.41 eV.", "For light polarised along c, the ε₂ of the transitions between bands is already over 1 at 0.3 eV, the lowest energy that is looked at, so no onset is given. A clear window, in which it stays under 1 just above the plasmon, is looked for only where the plasmon lies under 5 eV.", "At 633 nm, depending on the polarisation, it reflects 59% along a, 62% along b and 64% along c, a contrast of 5 points.", "The absorption of a small sphere of it in water has no strong, clear peak between 0.5 and 5 eV, but rises to 52 μm² per μm³ by 5 eV. The sphere's plasmon needs ε₁ near −3.5 and a small ε₂.", "From 0.3 eV, the lowest energy that is looked at, to 1.56 eV, ε₁ is negative for one polarisation and positive for another, and that is the widest of several such stretches. But to count as hyperbolic it has to be larger in size than ε₂ in both, and no such range is 0.05 eV wide. Within that stretch it comes nearest at 1.27 eV, where ε is 3.3 + 45i along a, 15 + 49i along b and −12 + 40i along c.", "The remaining notes are on the crystal's structure and ground state.", "The magnetic order is undecided, since the lowest states are too close to rank with confidence. DFT often gives a metal weak moments that the real one lacks, so this one's may not be real."]}, "run_times": {"this_property": ["r²SCAN single point with independent-particle optics (12 atoms, 490 k-points, 98 empty bands, spin-polarised): 89 min on 16 vCPUs (AMD EPYC)."]}}